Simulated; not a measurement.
{"formula": "BaZr2F11", "space_group": "Ibam", "property": "lattice thermal conductivity", "of": {"temperature_K": 300}, "method": {"name": "harmonic phonons by finite displacements in r²SCAN", "program": "Our DFT code for the forces and phonopy 4.13 for the interpolation, with our own scripts for the force constants and sums", "known_error": "In our tests of r²SCAN, 11 of 136 crystals with a measured structure had an imaginary mode, and in 7 crystals whose lowest mode was at 20i to 73i cm⁻¹, VASP's lay within 9 cm⁻¹ of it."}, "notes": ["The electrons are smeared by 0.15 eV, which weakens any anomaly that comes from the Fermi surface.", "The k-points can move a metal's low modes far: in our tests a denser mesh raised one by half in one metal, and made a large imaginary one real in another.", "The spectrum is that of this magnetic state, and weak moments that the real metal lacks could hide an instability.", "Wavevectors q are in the reciprocal axes of the conventional cell.", "The remaining notes are on the crystal's structure and ground state.", "r²SCAN can give a metal moments that are too large, or that the real one lacks, and can choose the wrong order."], "caution": "Some of these results are doubtful; see the notes after them.", "structure": {"cell": {"a": 7.89, "b": 10.523, "c": 12.088}, "sites": [["Ba", "4a", 0, 0, 0.25], ["Zr", "8j", 0.1293, 0.3235, 0], ["F", "4d", 0.5, 0, 0], ["F", "8j", 0.132, 0.7188, 0], ["F", "16k", 0.1027, 0.1921, 0.1221], ["F", "16k", 0.2465, 0.0832, 0.381]], "relaxed_in": "r²SCAN", "starting_structure": "a calculated one from the Alexandria database"}, "values": {"conductivity_W_per_m_K": null}, "ground_state": {"method": "r²SCAN", "program": "our DFT code", "energy_above_hull_meV_per_atom": 106, "magnetic_order": "ferromagnetic", "kind_of_order_is_decided_in_this_method": false}, "notes_on_the_results": {"notes": ["No conductivity was calculated, since the Boltzmann equation needs every phonon to be real.", "There are imaginary modes at 5 of the 5 wavevectors that were calculated. The lowest calculated mode is 65i cm⁻¹ at the zone-boundary point q = (0, 0, 1). It has 81% of its kinetic energy on F and 14% on Zr. F moves furthest. So in r²SCAN the crystal would distort at 0 K, but that functional can invent such a mode in a magnetic metal. In our test it gave a stable ferromagnet (hcp Co) a mode of about 250i cm⁻¹ in two codes, where PBEsol has a real one at 266 cm⁻¹.", "The remaining notes are on the crystal's structure and ground state.", "The magnetic order is undecided, since a rougher run with opposed spins, which are slight within the atomic spheres, ended near or below parallel spins and wasn't followed up.", "The ground state's Fermi level lies about 0.1 eV below a gap of about 6.8 eV, with 2 holes between them for every 28 atoms. The crystal's carriers and moments are those of holes in its anions' p bands. A functional without exact exchange spreads such holes too far, and so can a hybrid on the same symmetric structure. A real crystal would probably trap them, on single anions or in bonds between two, and not be a magnetic metal."]}, "run_times": {"this_property": ["Our DFT code, r²SCAN single point, 216 runs (spin-polarised): from 34 s (28 atoms, 128 k-points) to 9.9 min (56 atoms, 128 k-points) on 16 vCPUs, summing to 13 h.", "phonopy, phonon spectrum and thermal properties from given force constants (28 atoms): 4 s on 4 vCPUs (AMD EPYC).", "phonopy, phonon density of states from given force constants (28 atoms): 2 s on 4 vCPUs (AMD EPYC).", "Together these used 202 vCPU-hours."]}}